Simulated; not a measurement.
{"formula": "ZrPd6Cu", "space_group": "P4/mmm", "property": "electric field gradients and quadrupole couplings", "method": {"name": "r²SCAN", "program": "our DFT code", "known_error": "In our tests on 74 crystals, 83 quadrupole couplings of various elements lay typically 10% from the measured ones, and within 25% four times in five, though small ones can be far off."}, "notes": ["The gradients are for atoms at rest. Vzz is the tensor's principal value of largest size. A coupling is the size of eQVzz/h, for the isotope's tabulated quadrupole moment Q (Stone, IAEA, INDC(NDS)-0833, 2021). A site's number counts its element's sites in the structure's order."], "caution": "Some of these results are doubtful; see the notes after them.", "values": {"sites": {"Zr": {"Vzz_1e21_V_per_m2": -2.81, "asymmetry": 0.0, "isotope": "91Zr", "quadrupole_coupling_size_MHz": 12.0, "highest_NQR_line_MHz": 3.59}, "Pd1": {"Vzz_1e21_V_per_m2": 12.1, "asymmetry": 0.2, "isotope": "105Pd", "quadrupole_coupling_size_MHz": 194, "highest_NQR_line_MHz": 57.7}, "Pd2": {"Vzz_1e21_V_per_m2": -5.48, "asymmetry": 0.31, "isotope": "105Pd", "quadrupole_coupling_size_MHz": 87.4, "highest_NQR_line_MHz": 25.8}, "Cu": {"Vzz_1e21_V_per_m2": -0.51, "asymmetry": 0.0, "Vzz_axis": "along c", "isotope": "63Cu", "quadrupole_coupling_size_MHz": 2.7, "highest_NQR_line_MHz": 1.35}}}, "structure": {"cell": {"a": 5.558, "c": 3.922}, "sites": [["Zr", "1a", 0, 0, 0], ["Pd", "2f", 0, 0.5, 0], ["Pd", "4k", 0.2544, 0.2544, 0.5], ["Cu", "1c", 0.5, 0.5, 0]], "relaxed_in": "r²SCAN", "starting_structure": "a calculated one from the Alexandria database"}, "ground_state": {"method": "r²SCAN", "program": "our DFT code", "energy_above_hull_meV_per_atom": 21, "magnetic_order": "none"}, "notes_on_the_results": {"notes": ["At Cu, a coarser mesh of k-points changes the gradient by 7%.", "By Löwdin's projections, Cu's d orbitals hold 9.77 electrons, and dxy + dx²−y² − (dxz + dyz)/2 − dz² is −0.03, with z along the axis of Vzz. These counts move charge from anions to cations, so they compare only between sites with like neighbours, and to about 0.03 electron. A positive imbalance makes Vzz more positive, but uneven p orbitals, which aren't counted, often outweigh it.", "The gradient at Pd1 and Pd2 is what is left of large parts that cancel. In our repeats of gradients over 0.3 × 10²¹ V/m² that passed our other checks, our DFT code's and VASP's sizes differed by over a quarter at 3 of 36 sites of Pd and 12 of 55 of Pt.", "At Zr, Pd1 and Pd2, a coarser mesh of k-points may change the gradient by up to a quarter, or by 0.04 × 10²¹ V/m² where it is small."]}, "run_times": {"this_property": ["Our DFT code, r²SCAN single point with electric field gradients (8 atoms, 3,328 k-points): 23 s on 16 vCPUs (AMD EPYC).", "Our DFT code, r²SCAN single point with electric field gradients (8 atoms, 1,568 k-points): 37 s on 4 vCPUs (AMD EPYC).", "Our DFT code, r²SCAN single point (8 atoms, 784 k-points): 32 s on 4 vCPUs (AMD EPYC).", "Together these used 11 vCPU-minutes."]}}